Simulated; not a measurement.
{"formula": "Rb2Li2ZrTe4", "space_group": "C222", "property": "band gap", "method": {"name": "HSE06, without phonons or spin–orbit coupling, but for the values that name the coupling", "program": "dft", "known_error": "In our tests on 150 semiconductors to which it gave 1 to 4 eV, HSE06 missed the measured gap by 0.3 eV on average, and was up to about 1 eV too narrow in ionic ones."}, "notes": ["The change that spin–orbit coupling makes to the gap is from HSE06 made self-consistent with it.", "Coordinates of k are in the reciprocal axes of the conventional cell."], "structure": {"cell": {"a": 6.597, "b": 14.569, "c": 6.584}, "sites": [["Rb", "4k", 0.25, 0.25, 0.2567], ["Li", "2a", 0, 0, 0], ["Li", "2c", 0.5, 0, 0.5], ["Zr", "2b", 0, 0.5, 0], ["Te", "8l", 0.242, 0.3937, 0.7584]], "relaxed_in": "r²SCAN+rVV10", "starting_structure": "a calculated one, made by putting other elements into a structure from the Materials Project or the Crystallography Open Database and relaxing it with the learned potential PET-OMat"}, "values": {"band_gap_eV": 2.25, "gap_type": "direct", "valence_top_at": "zone-boundary point k = (0, 0, 0.5)", "conduction_bottom_at": "zone-boundary point k = (0, 0, 0.5)", "least_direct_gap_eV": 2.25, "band_gap_with_spin_orbit_eV": 2.22, "least_direct_gap_with_spin_orbit_eV": 2.22}, "ground_state": {"method": "r²SCAN+rVV10", "program": "dft", "energy_above_hull_meV_per_atom": 9, "band_gap_eV": 1.84, "band_gap_with_spin_orbit_eV": 1.81, "magnetic_order": "none"}, "run_times": {"this_property": ["HSE06 single point with band energies, 2 runs (9 atoms): 12 s (3×3×3 k-mesh, bands at 1 k-point) and 20 s (36 k-points, bands at 6 k-points) on 16 vCPUs (Intel Xeon).", "HSE06+SOC single point with band energies (9 atoms, 3×3×3 k-mesh, bands at 1 k-point): 75 s on 16 vCPUs (Intel Xeon).", "Together these used 29 vCPU-minutes."]}}